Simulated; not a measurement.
{"fragment": "Si", "formula": "Si", "covered_by": "Si*, 18 in the cell, or 14.5 a nm²", "face": "tetragonal WSi₂(112)", "about": "Part of a network of reactions for the thermal atomic layer deposition of WSi2 on itself. The slab was cut from the crystal at rev-vdW-DF2's lattice (a = 3.226, c = 7.858 Å), and is 8.4 Å thick, with its lowest 57% of atoms held and Si outermost. In rev-vdW-DF2 it had the lowest surface energy of 19 endings of 9 low-index faces that aren't polar, each in its smallest cell, at chemical potentials midway between those of the film's equilibria with its two neighbouring solids. In rev-vdW-DF2's tests of this slab with Cl, CO and an adatom, a finer k-mesh than the energies' moved an energy of adsorption by up to 0.005 eV (0.3%), a wider cell (where the site was the same) by 0.04 eV (2.4%), and more held layers by 0.09 eV (5.5%), where the percentages are of those energies' mean size. Its outer atoms shift off their symmetric places, in patterns that lie within 0.02 eV a cell of one another. The film is taken to be this form of the crystal, though it may grow in another, or be amorphous.", "method": "Plane-wave PAW DFT in our DFT code. rev-vdW-DF2 made the structures and vibrations, from starts that learned potentials proposed, and r²SCAN+rVV10, optB88-vdW and RPBE are single points on those structures. optB88-vdW is close kin to rev-vdW-DF2, so their agreement shows little. RPBE has no dispersion, so it binds large fragments too weakly, to the slab and to each other. A star marks what is adsorbed. Energies are electronic, with no zero-point energy unless they say so. PET-MAD ran with D3 dispersion. The slab is W24Si60, with its lowest 48 atoms held, in a cell of 1.24 nm² by 25 Å, with a dipole correction. Its k-mesh is 2×2 shifted for structures and 3×3 for energies, which are extrapolated from a Gaussian smearing of 0.2 eV. Each energy had a search for lower electronic states. rev-vdW-DF2's also tested for a magnet, and the other methods have spin only where it found one. In a bond or a structure the slab's atoms are marked (s) and the layer's (l), and z is from the slab's highest atom under the layer alone. Atoms count as bonded within 1.22 times the sum of their covalent radii plus 0.1 Å, and hollows of different stacking aren't told apart. Wavenumbers are with the slab held still, so by the reduced mass the stretch of a bond to one of its atoms is too low, by up to about half where that atom is much the lighter. The layer is held still too, so the stretch of a heavy atom's bond to one of its light atoms can be several times too low. The layer serves as the surface. Its atoms stay near their places in the lowest arrangement found in which all touch the slab, and none of the slab's moves by over about 1.8 Å. Each energy is taken against that layer alone. Whatever the equation names is added to the whole layer. Whether such a layer would form, or last at a process's temperature, isn't tested here.", "the_layer_alone_in_rev-vdW-DF2": {"copies_by_their_bonds": {"Si to 1 Si": 7, "Si to 2 Si and 1 W": 6, "Si to 2 Si": 2, "Si to 1 Si and 1 W": 1, "Si to 3 Si and 1 W": 1, "Si to 3 Si": 1}, "contacts_of_bonding_length_between_copies": {"Si–Si": 27}, "it_rebuilds_the_face": "It moves atoms of the slab by up to about 1.4 Å."}, "known_errors": ["Against 9 binding energies of H, O and small molecules on Ru, Rh and Ir, derived from measurements, the mean absolute error was 0.33 eV (29% of the mean size) in rev-vdW-DF2, 0.49 (43%) in r²SCAN+rVV10, 0.33 (29%) in optB88-vdW and 0.29 (25%) in RPBE. In rev-vdW-DF2, all of them were too strong. RPBE's error is mostly that of NH₃ and two alkanes, which it binds too weakly or not at all. In rev-vdW-DF2, 7 differences between them of over 0.2 eV (0.61 on average) were 25% off, and 100% had the right sign. So rev-vdW-DF2 missed our pass mark (0.2 eV and 25%, with differences under 50% off and 85% right in sign). Trends between faces are barely tested. No measured case had a halogen, a precursor or a large ligand, or was on Mo or a compound.", "No measured case had B, Si, P, a bare cluster or a C–C scission, and the error in an energy of formation grows with each atom.", "That check is of clean faces. Among spectators only two values were checked, water's binding among O on Ru and CO's barrier to burning among O on Rh (with 0.44 of a layer, against the measured 0.5), and the mean absolute error was 0.18 eV (20% of the mean size) in rev-vdW-DF2, 0.33 (37%) in r²SCAN+rVV10, 0.18 (21%) in optB88-vdW and 0.27 (30%) in RPBE. These are too few for a pass.", "A lower arrangement may exist. A fragment that is no step's reactant has seldom had such a start.", "Of 161 random states and tops on covered faces, a search twice as long from another seed found one lower by over 0.1 eV for 29 (18%), by 1.12 eV at most, and only a higher one for 25. It found one for 1 of the 2 that had none.", "In 14 random cases with no spin in the narrower cells, VASP's r²SCAN+rVV10 gave the saddles' heights over their two ends within 0.008 eV of this program's on average (1.0% of their mean size), and 0.04 eV at worst."], "search": "The learned potential PET-MAD relaxed 32 starts. Another learned potential relaxed the lowest again, with more starts. DFT relaxed 4 of the proposed structures.", "reaction": "SiH4(g) → Si* + 2 H2(g)", "its_energy_eV": {"covered": {"rev-vdW-DF2": -0.15, "r²SCAN+rVV10": -0.17, "optB88-vdW": -0.09, "RPBE": 0.07, "range": "0.24 eV, 200% of their mean size (0.08 eV without RPBE)", "signs": "differ, but only by RPBE's"}, "clean": {"rev-vdW-DF2": -0.16, "r²SCAN+rVV10": -0.06, "optB88-vdW": 0.01, "RPBE": 0.05}}, "rise_from_the_clean_face_eV": {"rev-vdW-DF2": 0.01, "r²SCAN+rVV10": -0.11, "optB88-vdW": -0.1, "RPBE": 0.02, "range": "0.13 eV, of values near zero (0.12 eV without RPBE)", "signs": "too near zero to tell"}, "in_rev-vdW-DF2": {"bonded": "Si to 3 Si", "bonded_on_the_clean_face": "Si to 4 Si and 1 W", "bonds_to_the_slab_Å": {"Si1–Si(l)": [2.3, 2.36, 2.43]}, "bader_charge_e": 0.24, "work_function_eV": {"the_layer_alone": 4.77, "with_it": 4.66}, "wavenumbers_cm-1": "233 277 295", "structure_Å": "Si1 0.00 0.00 3.16; Si(l) -1.94 -0.63 1.98; Si(l) 0.95 1.28 1.34; Si(l) 1.15 -1.79 2.29"}, "run_times": ["a search for a fragment's layers with the learned potential PET-MAD (113 atoms): 3,032 s on 16 vCPUs (AMD EPYC).", "anneals by molecular dynamics, and relaxations with a learned potential, and not DFT (102 atoms): 103 s on one shared H100.", "relaxations with a learned potential, and not DFT, 2 runs (102 to 103 atoms): 2 to 8 s each on one shared H100.", "rev-vdW-DF2 relaxation of a slab in our DFT code, 9 runs (102 to 103 atoms): 54 to 254 s each on 16 vCPUs (AMD EPYC, Intel Xeon).", "rev-vdW-DF2 single point on a slab in our DFT code, with a search for lower electronic states, 3 runs (102 to 103 atoms): 84 to 286 s each on 16 vCPUs (AMD EPYC, Intel Xeon).", "a search for a fragment's poses with the learned potential PET-MAD (103 atoms): 107 s on 16 vCPUs (AMD EPYC).", "r²SCAN+rVV10 single point on a slab in our DFT code, with a search for lower electronic states, 2 runs (102 to 103 atoms): 140 to 332 s each on 16 vCPUs (AMD EPYC, Intel Xeon).", "optB88-vdW single point on a slab in our DFT code, with a search for lower electronic states, 2 runs (102 to 103 atoms): 40 to 58 s each on 16 vCPUs (AMD EPYC).", "RPBE single point on a slab in our DFT code, with a search for lower electronic states, 2 runs (102 to 103 atoms): 34 to 47 s each on 16 vCPUs (AMD EPYC).", "rev-vdW-DF2 force constants of an adsorbate by finite differences in our DFT code (103 atoms): 77 s on 16 vCPUs (AMD EPYC)."]}